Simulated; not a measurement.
{"material": "AgMg(110) on B-ended Ta₂B(001) (CuAl₂ structure)", "family": "metal films on borides", "design": {"metal": "AgMg(110)", "substrate": "Ta2B(001):B"}, "interface": "AgMg(110) on B-ended Ta₂B(001) (CuAl₂ structure)", "metal_structure": "caesium chloride", "model": "A clean film on a clean face, at 0 K. It is strained to a common cell with at least six of its atoms to a layer, and never to a smaller one or a multiple of that, even where the two lattices match, so it usually meets the face at many different sites. The work of adhesion is the work to part them, or twice the metal's surface energy if that is less. The contact angle follows from it by the Young–Dupré equation.", "method": "r²SCAN+rVV10 with PAW at 450 eV, in the DFT code. The learned potential PET-MAD searched for the face's reconstruction and the film's placing, and DFT relaxed the lowest that it found, with the ceramic's lower half held and the film's outer layers rigid. There is no dipole correction. Each material's crystal and surface energy, and an insulator's band edges, were calculated once beforehand, and aren't among this design's timed runs.", "check_against_measurements": {"summary": "The work of adhesion was compared with published wetting, mostly read at second hand (Samsonov 1973, Passerone 2006 and 2007, and others). Nearly all is of liquid drops, whose works were divided by 0.78, the median ratio of the liquids' measured tensions to the calculated surface energies. On 18 pairs, changes were 1.21 J/m² off, against 1.36 for predicting none. All 18 were calculated to wet fully, though 13 were measured at over 90°, perhaps on oxidised faces. Each value is then twice the metal's surface energy, whatever the substrate. With one disputed pair, Cu on TiB₂, the method is no better than predicting no change. The height is unchecked. Those pairs are all on TiB₂, ZrB₂ and HfB₂, so the other borides are unchecked, as are films of Sb, Bi and compounds.", "properties": {"work of adhesion": {"bar": "missed, with an error in a change of 1.21 J/m² where at most 0.45 was allowed, and 55% of signs right where 80% were needed", "least_change_taken_as_resolved": "1.3 J/m²"}}}, "warnings": ["This face's ending names its highest atoms, or an ionic crystal's highest cation, which needn't make up its whole outer plane.", "The film is perfectly ordered, and none of its elements is let gather at a face. Its contact angle is only formal."], "caution": "Some of these results are doubtful; see the notes after them.", "work_of_adhesion_J_per_m2": 2.18, "work_to_part_J_per_m2": 2.63, "work_to_part_before_sides_relax_J_per_m2": 2.81, "work_to_part_by_PET_MAD_J_per_m2": 2.34, "given_back_as_sides_relax_J_per_m2": {"film": 0.12, "ceramic": 0.06}, "contact_angle_degrees": 0, "metal_surface_energy_J_per_m2": 1.09, "ceramic_surface_energy_mean_of_both_faces_J_per_m2": 3.34, "first_layer_above_highest_ceramic_atom_angstrom": 1.84, "first_layer_to_nearest_ceramic_atom": {"Ag–Ta": {"least_angstrom": 2.9, "mean_angstrom": 2.95, "film_atoms": 9, "film_atoms_near_the_least": 9, "near_means_within_angstrom": 0.35}, "Ag–B": {"least_angstrom": 2.23, "mean_angstrom": 2.53, "film_atoms": 9, "film_atoms_near_the_least": 6, "near_means_within_angstrom": 0.35}, "Mg–Ta": {"least_angstrom": 2.87, "mean_angstrom": 2.99, "film_atoms": 9, "film_atoms_near_the_least": 8, "near_means_within_angstrom": 0.35}, "Mg–B": {"least_angstrom": 2.23, "mean_angstrom": 2.53, "film_atoms": 9, "film_atoms_near_the_least": 6, "near_means_within_angstrom": 0.35}}, "in_the_top_angstrom_of_a_cell_of_the_bare_face": "2 B and 4 Ta", "area_angstrom2": 133.4, "film_principal_strains": [0.0142, -0.0438], "angle_as_laid_between_film_shortest_in_plane_bond_and_face_shortest_repeat_degrees": 0.0, "k_mesh": [5, 1, 1], "crystals": ["Ta₂B is indexed in I4/mcm, with a = 5.775 Å, c = 4.853 Å, as DFT relaxed it. It started from the Crystallography Open Database's entry 1511330, which PET-MAD relaxed first.", "AgMg is indexed in Pm-3m, with a = 3.288 Å, as DFT relaxed it. It started from the Crystallography Open Database's entry 1509456, which PET-MAD relaxed first."], "structure_relaxed_by_PET_MAD": {"cell_angstrom": [[5.775, 0.0, 0.0], [0.0, 23.101, 0.0], [0.0, 0.0, 28.003]], "elements": ["Ta", "Ta", "Ta", "Ta", "Ta", "Ta", "Ta", "Ta", "Ta", "Ta", "Ta", "Ta", "Ta", "Ta", "Ta", "Ta", "B", "B", "B", "B", "B", "B", "B", "B", "Ta", "Ta", "Ta", "Ta", "Ta", "Ta", "Ta", "Ta", "Ta", "Ta", "Ta", "Ta", "Ta", "Ta", "Ta", "Ta", "B", "B", "B", "B", "B", "B", "B", "B", "Ta", "Ta", "Ta", "Ta", "Ta", "Ta", "Ta", "Ta", "Ta", "Ta", "Ta", "Ta", "Ta", "Ta", "Ta", "Ta", "B", "B", "B", "B", "B", "B", "B", "B", "Ta", "Ta", "Ta", "Ta", "Ta", "Ta", "Ta", "Ta", "Ta", "Ta", "Ta", "Ta", "Ta", "Ta", "Ta", "Ta", "B", "B", "B", "B", "B", "B", "B", "B", "Mg", "Mg", "Mg", "Mg", "Mg", "Mg", "Mg", "Mg", "Mg", "Ag", "Ag", "Ag", "Ag", "Ag", "Ag", "Ag", "Ag", "Ag", "Mg", "Mg", "Mg", "Mg", "Mg", "Mg", "Mg", "Mg", "Mg", "Ag", "Ag", "Ag", "Ag", "Ag", "Ag", "Ag", "Ag", "Ag", "Mg", "Mg", "Mg", "Mg", "Mg", "Mg", "Mg", "Mg", "Mg", "Ag", "Ag", "Ag", "Ag", "Ag", "Ag", "Ag", "Ag", "Ag", "Mg", "Mg", "Mg", "Mg", "Mg", "Mg", "Mg", "Mg", "Mg", "Ag", "Ag", "Ag", "Ag", "Ag", "Ag", "Ag", "Ag", "Ag"], "positions_angstrom": [[4.829, 1.934, 5.5], [4.829, 7.709, 5.5], [4.829, 13.484, 5.5], [4.829, 19.26, 5.5], [0.947, 3.842, 5.5], [0.947, 9.617, 5.5], [0.947, 15.392, 5.5], [0.947, 21.167, 5.5], [1.934, 0.948, 5.5], [1.934, 6.723, 5.5], [1.934, 12.498, 5.5], [1.934, 18.273, 5.5], [3.841, 4.83, 5.501], [3.841, 10.606, 5.501], [3.841, 16.381, 5.501], [3.841, 22.156, 5.501], [2.888, 2.888, 6.632], [2.888, 8.663, 6.632], [2.888, 14.438, 6.632], [2.888, 20.214, 6.632], [0.0, 0.001, 6.638], [0.0, 5.776, 6.638], [0.0, 11.551, 6.638], [0.0, 17.326, 6.638], [1.92, 4.808, 7.89], [1.92, 10.583, 7.89], [1.92, 16.358, 7.89], [1.92, 22.134, 7.89], [4.807, 3.856, 7.889], [4.807, 9.631, 7.889], [4.807, 15.406, 7.889], [4.807, 21.181, 7.889], [3.855, 0.968, 7.889], [3.855, 6.743, 7.889], [3.855, 12.519, 7.889], [3.855, 18.294, 7.889], [0.968, 1.92, 7.89], [0.968, 7.696, 7.89], [0.968, 13.471, 7.89], [0.968, 19.246, 7.89], [0.0, 0.0, 9.082], [0.0, 5.775, 9.082], [0.0, 11.55, 9.082], [0.0, 17.326, 9.082], [2.888, 2.888, 9.082], [2.888, 8.663, 9.082], [2.888, 14.438, 9.082], [2.888, 20.213, 9.082], [4.818, 1.904, 10.35], [4.806, 7.693, 10.359], [4.788, 13.464, 10.336], [4.802, 19.239, 10.335], [0.968, 3.874, 10.356], [0.975, 9.648, 10.356], [0.963, 15.41, 10.326], [0.979, 21.178, 10.341], [1.915, 0.964, 10.346], [1.911, 6.757, 10.365], [1.903, 12.525, 10.34], [1.917, 18.3, 10.331], [3.874, 4.813, 10.361], [3.859, 10.583, 10.347], [3.852, 16.35, 10.328], [3.871, 22.119, 10.349], [2.901, 2.875, 11.587], [2.893, 8.684, 11.654], [2.867, 14.448, 11.618], [2.9, 20.201, 11.636], [5.795, -0.023, 11.645], [5.771, 5.789, 11.688], [5.758, 11.569, 11.64], [5.77, 17.322, 11.605], [1.915, 4.777, 12.813], [1.874, 10.595, 12.838], [1.916, 16.365, 12.755], [1.961, 22.124, 12.75], [4.803, 3.863, 12.828], [4.831, 9.654, 12.778], [4.773, 15.414, 12.758], [4.807, 21.17, 12.817], [3.898, 0.976, 12.82], [3.861, 6.773, 12.827], [3.802, 12.522, 12.764], [3.87, 18.293, 12.768], [0.989, 1.886, 12.818], [1.015, 7.689, 12.845], [0.921, 13.501, 12.739], [0.967, 19.231, 12.765], [5.835, -0.06, 13.493], [5.779, 5.793, 13.572], [5.714, 11.615, 13.557], [5.787, 17.299, 13.464], [2.889, 2.868, 13.366], [2.949, 8.721, 13.507], [2.847, 14.432, 13.513], [2.858, 20.182, 13.528], [3.616, 10.768, 15.293], [5.166, 31.177, 15.338], [1.997, 13.186, 15.394], [2.421, 18.43, 15.316], [6.198, 15.872, 15.339], [0.89, 21.023, 15.284], [3.202, 26.062, 15.537], [5.063, 23.603, 15.572], [1.392, 28.821, 15.518], [4.954, 13.46, 15.23], [6.38, 10.64, 15.569], [3.316, 15.929, 15.311], [3.742, 20.97, 15.557], [5.343, 18.566, 15.371], [2.15, 23.518, 15.348], [4.191, 28.577, 15.415], [6.126, 26.228, 15.407], [2.322, 31.367, 15.612], [5.279, 12.035, 17.786], [1.425, 9.472, 17.914], [3.434, 14.591, 17.792], [5.158, 19.766, 17.839], [1.414, 17.169, 17.886], [3.24, 22.353, 17.853], [5.242, 27.46, 17.82], [1.338, 24.88, 17.791], [3.345, 29.998, 17.828], [2.407, 12.003, 17.804], [4.314, 9.47, 17.699], [6.331, 14.537, 17.742], [2.254, 19.789, 17.776], [4.305, 17.181, 17.678], [6.162, 22.309, 17.792], [2.345, 27.446, 17.8], [4.234, 24.9, 17.881], [6.206, 30.047, 17.789], [3.323, 10.763, 20.179], [5.248, 31.297, 20.179], [1.398, 13.33, 20.179], [3.323, 18.464, 20.179], [5.248, 15.897, 20.179], [1.398, 21.03, 20.179], [3.323, 26.164, 20.179], [5.248, 23.597, 20.179], [1.398, 28.731, 20.179], [4.286, 13.33, 20.179], [6.211, 10.763, 20.179], [2.36, 15.897, 20.179], [4.286, 21.03, 20.179], [6.211, 18.464, 20.179], [2.36, 23.597, 20.179], [4.286, 28.731, 20.179], [6.211, 26.164, 20.179], [2.36, 31.297, 20.179], [5.248, 12.047, 22.503], [1.398, 9.48, 22.503], [3.323, 14.613, 22.503], [5.248, 19.747, 22.503], [1.398, 17.18, 22.503], [3.323, 22.314, 22.503], [5.248, 27.447, 22.503], [1.398, 24.88, 22.503], [3.323, 30.014, 22.503], [2.36, 12.047, 22.503], [4.286, 9.48, 22.503], [6.211, 14.613, 22.503], [2.36, 19.747, 22.503], [4.286, 17.18, 22.503], [6.211, 22.314, 22.503], [2.36, 27.447, 22.503], [4.286, 24.88, 22.503], [6.211, 30.014, 22.503]]}, "structure_relaxed_by_DFT": {"cell_angstrom": [[5.775, 0.0, 0.0], [0.0, 23.101, 0.0], [0.0, 0.0, 28.003]], "elements": ["Ta", "Ta", "Ta", "Ta", "Ta", "Ta", "Ta", "Ta", "Ta", "Ta", "Ta", "Ta", "Ta", "Ta", "Ta", "Ta", "B", "B", "B", "B", "B", "B", "B", "B", "Ta", "Ta", "Ta", "Ta", "Ta", "Ta", "Ta", "Ta", "Ta", "Ta", "Ta", "Ta", "Ta", "Ta", "Ta", "Ta", "B", "B", "B", "B", "B", "B", "B", "B", "Ta", "Ta", "Ta", "Ta", "Ta", "Ta", "Ta", "Ta", "Ta", "Ta", "Ta", "Ta", "Ta", "Ta", "Ta", "Ta", "B", "B", "B", "B", "B", "B", "B", "B", "Ta", "Ta", "Ta", "Ta", "Ta", "Ta", "Ta", "Ta", "Ta", "Ta", "Ta", "Ta", "Ta", "Ta", "Ta", "Ta", "B", "B", "B", "B", "B", "B", "B", "B", "Mg", "Mg", "Mg", "Mg", "Mg", "Mg", "Mg", "Mg", "Mg", "Ag", "Ag", "Ag", "Ag", "Ag", "Ag", "Ag", "Ag", "Ag", "Mg", "Mg", "Mg", "Mg", "Mg", "Mg", "Mg", "Mg", "Mg", "Ag", "Ag", "Ag", "Ag", "Ag", "Ag", "Ag", "Ag", "Ag", "Mg", "Mg", "Mg", "Mg", "Mg", "Mg", "Mg", "Mg", "Mg", "Ag", "Ag", "Ag", "Ag", "Ag", "Ag", "Ag", "Ag", "Ag", "Mg", "Mg", "Mg", "Mg", "Mg", "Mg", "Mg", "Mg", "Mg", "Ag", "Ag", "Ag", "Ag", "Ag", "Ag", "Ag", "Ag", "Ag"], "positions_angstrom": [[4.829, 1.934, 5.5], [4.829, 7.709, 5.5], [4.829, 13.484, 5.5], [4.829, 19.26, 5.5], [0.947, 3.842, 5.5], [0.947, 9.617, 5.5], [0.947, 15.392, 5.5], [0.947, 21.167, 5.5], [1.934, 0.948, 5.5], [1.934, 6.723, 5.5], [1.934, 12.498, 5.5], [1.934, 18.273, 5.5], [3.841, 4.83, 5.501], [3.841, 10.606, 5.501], [3.841, 16.381, 5.501], [3.841, 22.156, 5.501], [2.888, 2.888, 6.632], [2.888, 8.663, 6.632], [2.888, 14.438, 6.632], [2.888, 20.214, 6.632], [0.0, 0.001, 6.638], [0.0, 5.776, 6.638], [0.0, 11.551, 6.638], [0.0, 17.326, 6.638], [1.92, 4.808, 7.89], [1.92, 10.583, 7.89], [1.92, 16.358, 7.89], [1.92, 22.134, 7.89], [4.807, 3.856, 7.889], [4.807, 9.631, 7.889], [4.807, 15.406, 7.889], [4.807, 21.181, 7.889], [3.855, 0.968, 7.889], [3.855, 6.743, 7.889], [3.855, 12.519, 7.889], [3.855, 18.294, 7.889], [0.968, 1.92, 7.89], [0.968, 7.696, 7.89], [0.968, 13.471, 7.89], [0.968, 19.246, 7.89], [0.0, 0.0, 9.082], [0.0, 5.775, 9.082], [0.0, 11.55, 9.082], [0.0, 17.326, 9.082], [2.888, 2.888, 9.082], [2.888, 8.663, 9.082], [2.888, 14.438, 9.082], [2.888, 20.213, 9.082], [4.826, 1.909, 10.315], [4.811, 7.7, 10.326], [4.796, 13.469, 10.305], [4.809, 19.244, 10.3], [0.959, 3.866, 10.326], [0.968, 9.642, 10.32], [0.958, 15.404, 10.29], [0.973, 21.17, 10.306], [1.925, 0.954, 10.311], [1.913, 6.747, 10.332], [1.91, 12.519, 10.307], [1.926, 18.292, 10.295], [3.867, 4.822, 10.326], [3.851, 10.59, 10.315], [3.846, 16.356, 10.292], [3.866, 22.121, 10.312], [2.898, 2.87, 11.504], [2.894, 8.683, 11.584], [2.869, 14.45, 11.544], [2.899, 20.196, 11.561], [5.8, -0.026, 11.56], [5.768, 5.788, 11.622], [5.756, 11.572, 11.568], [5.771, 17.319, 11.529], [1.921, 4.781, 12.763], [1.888, 10.603, 12.78], [1.928, 16.38, 12.691], [1.972, 22.123, 12.695], [4.809, 3.85, 12.788], [4.846, 9.643, 12.714], [4.787, 15.407, 12.705], [4.816, 21.159, 12.767], [3.894, 0.958, 12.764], [3.853, 6.766, 12.772], [3.787, 12.519, 12.718], [3.862, 18.278, 12.722], [0.978, 1.888, 12.774], [1.01, 7.698, 12.799], [0.913, 13.513, 12.682], [0.957, 19.242, 12.697], [5.842, -0.07, 13.421], [5.775, 5.799, 13.509], [5.707, 11.621, 13.482], [5.794, 17.304, 13.396], [2.89, 2.86, 13.286], [2.957, 8.728, 13.446], [2.845, 14.445, 13.444], [2.847, 20.177, 13.471], [3.616, 10.754, 15.241], [5.151, 31.157, 15.294], [1.978, 13.16, 15.323], [2.383, 18.437, 15.247], [6.258, 15.848, 15.259], [0.888, 21.042, 15.237], [3.241, 26.076, 15.483], [5.078, 23.628, 15.504], [1.412, 28.849, 15.456], [4.913, 13.455, 15.222], [6.376, 10.597, 15.464], [3.368, 15.957, 15.23], [3.748, 20.983, 15.478], [5.322, 18.569, 15.291], [2.181, 23.551, 15.269], [4.208, 28.557, 15.332], [6.176, 26.273, 15.349], [2.311, 31.359, 15.531], [5.295, 12.027, 17.693], [1.435, 9.473, 17.82], [3.456, 14.593, 17.69], [5.134, 19.787, 17.752], [1.397, 17.169, 17.803], [3.216, 22.362, 17.75], [5.227, 27.463, 17.735], [1.327, 24.891, 17.695], [3.36, 29.998, 17.73], [2.428, 11.999, 17.729], [4.331, 9.468, 17.655], [6.344, 14.523, 17.674], [2.237, 19.795, 17.719], [4.28, 17.207, 17.605], [6.15, 22.324, 17.738], [2.325, 27.459, 17.738], [4.222, 24.893, 17.821], [6.229, 30.043, 17.745], [3.317, 10.766, 20.09], [5.242, 31.3, 20.09], [1.392, 13.332, 20.09], [3.317, 18.466, 20.09], [5.242, 15.899, 20.09], [1.392, 21.033, 20.09], [3.317, 26.166, 20.09], [5.242, 23.6, 20.09], [1.392, 28.733, 20.09], [4.28, 13.332, 20.09], [6.205, 10.766, 20.09], [2.355, 15.899, 20.09], [4.28, 21.033, 20.09], [6.205, 18.466, 20.09], [2.355, 23.6, 20.09], [4.28, 28.733, 20.09], [6.205, 26.166, 20.09], [2.355, 31.3, 20.09], [5.242, 12.049, 22.415], [1.392, 9.482, 22.415], [3.317, 14.616, 22.415], [5.242, 19.749, 22.415], [1.392, 17.183, 22.415], [3.317, 22.316, 22.415], [5.242, 27.45, 22.415], [1.392, 24.883, 22.415], [3.317, 30.016, 22.415], [2.355, 12.049, 22.415], [4.28, 9.482, 22.415], [6.205, 14.616, 22.415], [2.355, 19.749, 22.415], [4.28, 17.183, 22.415], [6.205, 22.316, 22.415], [2.355, 27.45, 22.415], [4.28, 24.883, 22.415], [6.205, 30.016, 22.415]]}, "work_of_adhesion_is_capped": "The calculated work to part is larger than the metal's own work of cohesion, so the work of adhesion is the latter. The work to part is the interface's, and a margin of under about 0.1 J/m² doesn't settle which would break first.", "notes_on_the_results": {"warnings": ["The first layer's atoms have moved sideways against one another by 0.5 Å in rms, so that layer has turned or rearranged under the rest of the film, and the results are for that structure. In PET-MAD this placing takes 2.34 J/m² to part, against a median of 2.34 for all 16."]}, "run_times": ["search of a film's placings with PET-MAD (168 atoms): 241 s on 16 vCPUs (AMD EPYC).", "r²SCAN+rVV10 relaxation of a slab, 5 runs (72 to 168 atoms): 49 to 514 s each on 16 vCPUs (AMD EPYC, Intel Xeon)."]}